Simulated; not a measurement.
{"formula": "Cs2V5O13", "space_group": "I4mm", "property": "lattice thermal conductivity", "of": {"temperature_K": 300}, "method": {"name": "the phonons' Boltzmann equation by relaxation times, with three-phonon and isotope scattering but none by spins, and wave-like tunnelling between branches, on forces from r²SCAN+U", "program": "The DFT code and phono3py 4.13, with our own scripts for the force constants", "known_error": "In our tests near 300 K, some in PBEsol, crystals that were too anharmonic for this method or had imaginary modes came out at 0.3 to 4 times the measured value."}, "notes": ["The crystal is taken as perfectly ordered, and any mixing of its elements on one kind of site, as in a solid solution, would usually lower the conductivity, and greatly if their masses differ widely.", "An element's sites are numbered in the order in which the structure lists them.", "Wavevectors q are in the reciprocal axes of the conventional cell.", "The remaining notes are on the crystal's structure and ground state.", "r²SCAN+U can choose the wrong magnetic order, or give one to a crystal that really has none.", "A U can give moments to a compound with one d electron that really has none, as it does the metal SrVO₃, and VO₂, whose ions really pair."], "caution": "Some of these results are doubtful; see the notes after them.", "values": {"conductivity_W_per_m_K": null}, "structure": {"cell": {"a": 7.812, "c": 11.732}, "sites": [["Cs", "4b", 0, 0.5, 0], ["V", "2a", 0, 0, 0.1046], ["V", "8c", 0.2228, 0.2228, 0.7512], ["O", "2a", 0, 0, 0.9687], ["O", "8c", 0.17, 0.17, 0.1477], ["O", "8c", 0.2147, 0.2147, 0.3745], ["O", "8d", 0.2666, 0, 0.7333]], "relaxed_in": "r²SCAN+U (U = 1 eV on V)", "starting_structure": "a calculated one from the Materials Project"}, "ground_state": {"method": "r²SCAN+U", "program": "dft", "energy_above_hull_meV_per_atom": 0, "magnetic_order": "antiferromagnetic"}, "notes_on_the_results": {"notes": ["The conductivity isn't settled, since the fitted force constants give imaginary phonons, among them one of 13i cm⁻¹ at q = (1/2, 1/2, 0) (in the Brillouin zone of I4mm), moving the atoms mostly perpendicular to c, with 66% of its kinetic energy on O (47% on O4 and 19% on O3) and 32% on Cs, so the crystal may be unstable at 0 K in this method, though the error from the fit or the k-points can be as large in a soft mode.", "With the imaginary modes simply left out, phono3py gives 0.83 W/(m K) at 300 K, as a mean over directions, with principal values from 0.49 to 1.00. That is by relaxation times and tunnelling, and without four-phonon scattering. It may be far off, and counts as no value. In our test in DFT, five real crystals with modes of up to 110i cm⁻¹ came out at 0.3 to 1.9 times their measured conductivities.", "The forces are those of the antiferromagnetic state that was calculated, at 0 K. Its spins or orbitals then have less symmetry than the crystal, so the fit averages the force constants over their domains, and misses the harmonic forces by 0.3%. Heat that the spins carry is left out, and so is their scattering of phonons. That scattering would lower the lattice's part, above all where the spins are disordered. In our test at 300 K, MnF₂, MnO and MnTe, and NiO and Fe₂O₃ with a U, came out at 0.7 to 1.4 times their measured conductivities, but Cr₂O₃ at 3.4 times.", "In its harmonic spectrum, by frozen waves, a mode at Γ or on the zone's boundary is too soft, beside the calculation's noise, to be sure of its frequency or that it's real."]}, "run_times": {"this_property": ["Drawing of randomly displaced supercells: 3 s on 4 vCPUs (AMD EPYC).", "r²SCAN+U single point, 40 runs (spin-polarised): from 59 s (120 atoms, 4 k-points) to 6.9 min (200 atoms, 2×2×2 k-mesh) on 16 vCPUs (AMD EPYC), summing to 83 min.", "PBEsol+U single point (40 atoms, 16 k-points, spin-polarised): 51 s on 4 vCPUs (Intel Xeon 6975P-C).", "PBEsol+U single point, 2 runs (40 atoms, spin-polarised): 3 s (16 k-points) and 4 s (72 k-points) on one H100 GPU.", "PBEsol+U search for the lowest filling of the orbitals (40 atoms, 4 k-points, spin-polarised, light settings): 22 s on 4 vCPUs (Intel Xeon 6975P-C).", "PBEsol+U relaxation (40 atoms, 16 k-points, spin-polarised, 6 steps): 17 s on 16 vCPUs (AMD EPYC).", "PBEsol+U single point with band energies (40 atoms, 72 k-points, bands at 42 k-points, spin-polarised): 5 s on one H100 GPU.", "PBEsol+U single point with band energies (40 atoms, 72 k-points, bands at 38 k-points, spin-polarised): 1.9 min on 16 vCPUs (AMD EPYC).", "PBEsol+U DFPT permittivity and Born charges with their ground state (40 atoms, 32 k-points, further k-points of its own for the field's response, spin-polarised): 1.7 min on 16 vCPUs (AMD EPYC).", "phono3py, harmonic phonons, after a fit of force constants to given forces (20 atoms, 490 q-points): 50 s on 16 vCPUs (AMD EPYC).", "phono3py, phonon Boltzmann transport by relaxation times with three-phonon scattering, after a fit of force constants to given forces (20 atoms, 490 q-points): 1.9 min on 16 vCPUs (AMD EPYC).", "Together these used 24 vCPU-hours and 13 s of an H100."]}}